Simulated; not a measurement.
{"formula": "Mg2RhGa6", "space_group": "P-3m1", "property": "relaxed structure and formation energy", "method": {"name": "r²SCAN", "program": "dft", "known_error": "On alloys and other crystals with few anions or none in our tests, it missed measured formation enthalpies by 0.05 eV per atom and volumes by 1.5% on average. Its competing phases and elements may have used any of our builds. Put on one zero, their energies agreed within 0.13 meV per atom in nine of ten, but about one magnetic run in fifty ended in another state."}, "notes": ["A learned potential took the relaxation's first steps, and DFT finished it. No distortion of lower symmetry was looked for, except any that an order of spins or orbitals brings, so the crystal may be unstable against one.", "The hull is built from a list of measured and predicted phases of these elements, in the same method. Most of those were relaxed by a learned potential and then loosely by DFT, which in a few left the potential's cell as it was.", "In our tests the cohesive energies of 22 transition metals missed by 0.4 eV per atom on average, and a compound carries its elements' errors in proportion.", "The states at the Fermi level are averaged over about 0.1 eV.", "The formation energy is relative to hcp Mg, fcc Rh and α-Ga.", "Our list of phases has no other structure of this formula, so none was compared."], "structure": {"cell": {"a": 5.333, "c": 6.257}, "sites": [["Mg", "2d", "1/3", "2/3", 0.0779], ["Rh", "1a", 0, 0, 0], ["Ga", "6i", 0.1692, 0.8308, 0.6722]], "relaxed_in": "r²SCAN", "before_relaxation": {"source": "a calculated one from the Alexandria database", "space_group": "P-3m1", "cell": {"a": 5.364, "c": 6.421}, "sites": [["Mg", "2d", "1/3", "2/3", 0.0779], ["Rh", "1a", 0, 0, 0], ["Ga", "6i", 0.1692, 0.8308, 0.6754]]}}, "values": {"formation_energy_eV_per_atom": -0.252, "energy_above_hull_meV_per_atom": 61, "cohesive_energy_eV_per_atom": 3.13, "band_gap_eV": 0.0, "states_at_fermi_level_per_eV_per_atom": 0.32, "unenhanced_sommerfeld_coefficient_mJ_per_K2_per_mol_of_atoms": 0.76, "density_g_per_cm3": 6.14, "volume_Å3_per_atom": 17.12, "magnetic_order": "none", "dimensions_of_bonding": 3, "is_polar": false, "nearest_neighbours_Å": {"Rh–Ga": 2.58, "Mg–Ga": 2.96}, "neighbours": {"Mg": "9 Ga (3 at 2.96 and 6 at 3.09 Å), 3 Rh at 3.12 Å and 3 Mg at 3.23 Å", "Rh": "6 Ga at 2.58 Å and 6 Mg at 3.12 Å [icosahedron]", "Ga": "1 Rh at 2.58 Å, 6 Ga (2 at 2.63, 2 at 2.66 and 2 at 2.71 Å) and 3 Mg (1 at 2.96 and 2 at 3.09 Å)"}, "lowest_mixture_of_other_formulas": [{"formula": "Mg3Rh2Ga7", "space_group": "C2/c", "share_of_atoms": 0.515, "formation_energy_eV_per_atom": -0.427, "structure_is_by_analogy": true}, {"formula": "Mg2Ga5", "space_group": "I4/mmm", "share_of_atoms": 0.327, "formation_energy_eV_per_atom": -0.137, "structure_is_from": "the Materials Project"}, {"formula": "Rh4Ga21", "space_group": "Cmce", "share_of_atoms": 0.158, "formation_energy_eV_per_atom": -0.308, "structure_is_from": "the Materials Project"}], "energy_above_that_mixture_meV_per_atom": 61}, "notes_on_the_results": {"notes": ["No lower state came from starting with parallel or opposed spins."]}, "run_times": {"relaxation_and_ground_state": ["The learned potential PET-MAD, first guess at the structure, which DFT may not use (9 atoms): 10 s on 4 vCPUs (Intel Xeon).", "r²SCAN single point, 5 runs (9 atoms): from 6 s (288 k-points, light settings) to 21 s (800 k-points) on 4 vCPUs (AMD EPYC), summing to 63 s.", "r²SCAN single point, 3 runs (18 atoms, 144 k-points, spin-polarised, light settings): 6 to 14 s each on 16 vCPUs (AMD EPYC), summing to 31 s.", "r²SCAN relaxation (9 atoms, 288 k-points, 5 steps): 7 s on 16 vCPUs (AMD EPYC).", "r²SCAN single point with band energies (9 atoms, 448 k-points, bands at 189 k-points): 9 s on 16 vCPUs (AMD EPYC).", "Together these used 17 vCPU-minutes."]}}